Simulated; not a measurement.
{"formula": "ZnScMo3O8", "space_group": "Cc", "property": "a calculation that gave no result", "of": {"calculation": "the dielectric response"}, "method": {"name": "the dielectric response, for the crystal as relaxed in r²SCAN+U (U = 2.7 eV on Mo)", "program": "dft"}, "notes": ["Perturbation theory here doesn't take r²SCAN+U with spin. So this calculation moves atoms for the vibrations and the Born charges, and takes the electronic permittivity from HSE06, or failing that from PBEsol. It also repeats the whole in PBEsol, for comparison.", "The remaining notes are on the crystal's structure and ground state.", "The gap in r²SCAN+U may be too narrow, but a U on Mo or W can also open a gap in a crystal that is really a metal.", "r²SCAN+U can choose the wrong magnetic order, or give one to a crystal that really has none.", "With a U, an order of the d orbitals can distort a crystal far more than it really does."], "caution": "The crystal's structure or ground state is in some doubt; see the notes after the results.", "structure": {"cell": {"a": 6.078, "b": 10.665, "c": 9.732, "beta": 90.52}, "sites": [["Zn", "4a", 0, 0.165, 0], ["Sc", "4a", 0.0054, 0.1682, 0.6017], ["Mo", "4a", 0.2354, 0.4203, 0.8175], ["Mo", "4a", 0.2381, 0.0865, 0.3234], ["Mo", "4a", 0.4983, 0.1624, 0.8185], ["O", "4a", 0.0055, 0.3304, 0.7179], ["O", "4a", 0.2202, 0.2489, 0.4521], ["O", "4a", 0.2516, 0.0876, 0.7195], ["O", "4a", 0.2538, 0.4144, 0.2208], ["O", "4a", 0.2745, 0.26, 0.9446], ["O", "4a", 0.4829, 0.484, 0.9534], ["O", "4a", 0.4837, 0.3296, 0.7009], ["O", "4a", 0.4905, 0.0005, 0.9324]], "relaxed_in": "r²SCAN+U (U = 2.7 eV on Mo)", "starting_structure": "a calculated one from the Materials Project"}, "ground_state": {"method": "r²SCAN+U", "program": "dft", "energy_above_hull_meV_per_atom": 63, "magnetic_order": "antiferromagnetic", "kind_of_order_is_decided_in_this_method": false}, "notes_on_the_results": {"notes": ["It was stopped before it finished.", "The remaining notes are on the crystal's structure and ground state.", "The crystal's relaxation began in space group P6_3mc with 26 atoms in the primitive cell, and didn't keep that symmetry.", "The magnetic order is undecided, since the lowest states are too close to rank with confidence.", "Against the structure on which the magnetic orders were first compared, the lowest one's relaxation strains the crystal by up to 2.9% and shifts atoms by up to 0.06 Å.", "A U works against bonds between atoms of Mo or W, and favours moments in their place. In this crystal, atoms of Mo or W have moments, and their polyhedra share edges or faces. Not all such neighbours really bond. But if these do, their moments, their couplings and the gap may be false, and a form with shorter bonds may be more stable. An oxide may also seem much more stable than it is: of 36 with such moments, the U lowered the energy above the hull in 28, and by over 100 meV per atom in 11."]}, "run_times": {"this_calculation": ["r²SCAN+U finite-difference Γ-point phonons with their ground state, unfinished (52 atoms, 45 k-points, spin-polarised): 6.6 h on 16 vCPUs (AMD EPYC)."]}}